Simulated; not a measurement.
{"material": "CuZn(110) on TaN(10−10) (tungsten carbide structure)", "family": "metal films on conducting carbides and nitrides", "design": {"metal": "CuZn(110)", "substrate": "theta-TaN(10-10)"}, "interface": "CuZn(110) on TaN(10−10) (tungsten carbide structure)", "metal_structure": "caesium chloride", "model": "A clean film on a clean face, at 0 K. It is strained to a common cell with at least six of its atoms to a layer, and never to a smaller one or a multiple of that, even where the two lattices match, so it usually meets the face at many different sites. The work of adhesion is the work to part them, or twice the metal's surface energy if that is less. The contact angle follows from it by the Young–Dupré equation.", "method": "r²SCAN+rVV10 with PAW at 450 eV, in the DFT code. The learned potential PET-MAD searched for the face's reconstruction and the film's placing, and DFT relaxed the lowest that it found, with the ceramic's lower half held and the film's outer layers rigid. There is no dipole correction. Each material's crystal and surface energy, and an insulator's band edges, were calculated once beforehand, and aren't among this design's timed runs.", "check_against_measurements": {"summary": "The work of adhesion was compared with published wetting, mostly read at second hand (Samsonov 1980, Xiao 1996, Nicholas 1998, Frage 2002, and others). Nearly all is of liquid drops, whose works were divided by 0.78, the median ratio of the liquids' measured tensions to the calculated surface energies. Only six pairs on these crystals were scored, too few for a verdict. Changes between Ag, Cu, Co and Ni on TiN were 0.89 J/m² off, against 1.68 for predicting none. The one change of substrate was 2.7 J/m² off, against a single doubtful angle for Co on ZrN, so the least change is supported only for a change of metal. On TiN and TiC, Ag, Cu, Co and Sn came out 0.5 to 1.2 J/m² too high. Pairs that reacted in the laboratory or were disputed were left out, though some are allowed here, such as Co on TiC. The angle was not scored, and the height is unchecked. Those six are all on the rock salt structure. Two that were found later, Cu on Mo₂C and Ag on Ti₂SnC, were missed by 0.1 and 0.2 J/m². The second was calculated to wet fully, so its value is just twice silver's surface energy. The other structures are unchecked, as are films of Sb, Bi and compounds.", "properties": {"work of adhesion": {"bar": "missed, with an error in a change of 1.30 J/m² where at most 0.45 was allowed, on 4 independent changes where 8 were needed", "least_change_taken_as_resolved": "1.5 J/m²"}}}, "known_limit": "The work to part is the strained film's, while the metal's surface energy is the unstrained one. The contact angle, the cap on the work of adhesion and any interface energy therefore mix the two, and may be biased where the strain changes the film's area by over 5%, as it does in this cell. The size of that bias wasn't calculated.", "warnings": ["The film is perfectly ordered, and none of its elements is let gather at a face. Its contact angle is only formal."], "work_of_adhesion_J_per_m2": 1.78, "work_to_part_J_per_m2": 1.78, "work_to_part_before_sides_relax_J_per_m2": 2.11, "work_to_part_by_PET_MAD_J_per_m2": 1.1, "given_back_as_sides_relax_J_per_m2": {"film": 0.22, "ceramic": 0.12}, "contact_angle_degrees": 84, "metal_surface_energy_J_per_m2": 1.61, "ceramic_surface_energy_mean_of_both_faces_J_per_m2": 2.44, "first_layer_above_highest_ceramic_atom_angstrom": 2.0, "first_layer_to_nearest_ceramic_atom": {"Cu–Ta": {"least_angstrom": 2.98, "mean_angstrom": 3.03, "film_atoms": 6, "film_atoms_near_the_least": 6, "near_means_within_angstrom": 0.35}, "Cu–N": {"least_angstrom": 1.99, "mean_angstrom": 2.27, "film_atoms": 6, "film_atoms_near_the_least": 4, "near_means_within_angstrom": 0.35}, "Zn–Ta": {"least_angstrom": 2.91, "mean_angstrom": 3.01, "film_atoms": 6, "film_atoms_near_the_least": 6, "near_means_within_angstrom": 0.35}, "Zn–N": {"least_angstrom": 2.04, "mean_angstrom": 2.26, "film_atoms": 6, "film_atoms_near_the_least": 5, "near_means_within_angstrom": 0.35}}, "in_the_top_angstrom_of_a_cell_of_the_bare_face": "1 N and 1 Ta", "area_angstrom2": 75.9, "film_principal_strains": [0.0511, 0.0081], "angle_as_laid_between_film_shortest_in_plane_bond_and_face_shortest_repeat_degrees": 34.1, "k_mesh": [3, 3, 1], "crystals": ["TaN is indexed in P-6m2, with a = 2.930 Å, c = 2.880 Å, as DFT relaxed it. It started from the Crystallography Open Database's entry 1538016, which PET-MAD relaxed first.", "CuZn is indexed in Pm-3m, with a = 2.906 Å, as DFT relaxed it. It started from the Crystallography Open Database's entry 9008814, which PET-MAD relaxed first."], "structure_relaxed_by_PET_MAD": {"cell_angstrom": [[-8.789, 0.0, 0.0], [2.93, -8.64, 0.0], [0.0, 0.0, 27.694]], "elements": ["Ta", "Ta", "Ta", "Ta", "Ta", "Ta", "Ta", "Ta", "Ta", "N", "N", "N", "N", "N", "N", "N", "N", "N", "Ta", "Ta", "Ta", "Ta", "Ta", "Ta", "Ta", "Ta", "Ta", "N", "N", "N", "N", "N", "N", "N", "N", "N", "Ta", "Ta", "Ta", "Ta", "Ta", "Ta", "Ta", "Ta", "Ta", "N", "N", "N", "N", "N", "N", "N", "N", "N", "Ta", "Ta", "Ta", "Ta", "Ta", "Ta", "Ta", "Ta", "Ta", "N", "N", "N", "N", "N", "N", "N", "N", "N", "Zn", "Zn", "Zn", "Zn", "Zn", "Zn", "Cu", "Cu", "Cu", "Cu", "Cu", "Cu", "Zn", "Zn", "Zn", "Zn", "Zn", "Zn", "Cu", "Cu", "Cu", "Cu", "Cu", "Cu", "Zn", "Zn", "Zn", "Zn", "Zn", "Zn", "Cu", "Cu", "Cu", "Cu", "Cu", "Cu", "Zn", "Zn", "Zn", "Zn", "Zn", "Zn", "Cu", "Cu", "Cu", "Cu", "Cu", "Cu"], "positions_angstrom": [[-1.488, -7.217, 5.958], [-4.418, -7.217, 5.958], [1.441, -7.217, 5.958], [-1.488, -4.337, 5.958], [-4.418, -4.337, 5.958], [1.441, -4.337, 5.958], [-1.488, -1.457, 5.958], [-4.418, -1.457, 5.958], [-7.348, -1.457, 5.958], [-0.025, -5.778, 5.5], [-2.955, -5.778, 5.5], [-5.885, -5.778, 5.5], [-0.025, -2.898, 5.5], [-2.955, -2.898, 5.5], [-5.885, -2.898, 5.5], [-0.025, -0.018, 5.5], [-2.955, -0.018, 5.5], [-5.885, -0.018, 5.5], [0.0, -5.761, 8.303], [-2.93, -5.761, 8.303], [-5.859, -5.761, 8.303], [0.0, -2.881, 8.303], [-2.93, -2.881, 8.303], [-5.859, -2.881, 8.303], [0.0, -0.001, 8.303], [-2.93, -0.001, 8.303], [-5.859, -0.001, 8.303], [-1.465, -4.32, 9.175], [-4.395, -4.32, 9.175], [1.465, -4.32, 9.175], [-1.465, -1.44, 9.175], [-4.395, -1.44, 9.175], [-7.324, -1.44, 9.175], [1.465, -7.2, 9.175], [-1.465, -7.2, 9.175], [-4.395, -7.2, 9.175], [-1.463, -5.761, 10.859], [-4.391, -5.761, 10.854], [1.466, -5.759, 10.855], [-1.46, -2.881, 10.866], [-4.388, -2.88, 10.856], [-7.322, -2.878, 10.857], [-1.465, -0.001, 10.863], [-4.392, -0.0, 10.857], [-7.326, 0.001, 10.856], [0.008, -4.32, 11.71], [-2.92, -4.325, 11.707], [-5.852, -4.319, 11.697], [0.001, -1.441, 11.712], [-2.923, -1.446, 11.706], [-5.856, -1.438, 11.687], [-5.864, -7.203, 11.694], [0.0, -7.205, 11.707], [-2.928, -7.202, 11.697], [0.014, -5.762, 13.43], [-2.925, -5.768, 13.444], [-5.865, -5.754, 13.42], [0.01, -2.877, 13.45], [-2.932, -2.891, 13.453], [-5.843, -2.867, 13.414], [-0.007, 0.004, 13.442], [-2.936, -0.006, 13.438], [-5.859, 0.003, 13.427], [-1.426, -4.356, 14.155], [-4.38, -4.341, 14.153], [1.508, -4.279, 14.169], [-1.462, -1.453, 14.188], [-4.392, -1.455, 14.116], [-7.312, -1.42, 14.13], [1.452, -7.173, 14.141], [-1.489, -7.219, 14.162], [-4.424, -7.188, 14.11], [-1.95, -2.41, 16.141], [-6.905, -0.998, 16.11], [-1.066, -5.154, 16.11], [-6.147, -4.173, 16.049], [-0.084, -8.432, 16.357], [-4.837, -6.865, 16.093], [-4.51, -1.886, 16.076], [-0.544, -0.313, 16.369], [-3.649, -4.458, 16.083], [0.445, -3.115, 16.419], [-2.307, -7.41, 16.099], [1.363, -6.442, 16.047], [-3.83, -3.151, 18.151], [0.158, -1.67, 18.258], [-2.898, -5.967, 18.052], [1.04, -4.746, 18.119], [-4.86, -0.343, 18.108], [1.978, -7.439, 18.21], [-2.295, -1.061, 18.233], [-4.313, -8.154, 18.108], [-1.368, -3.831, 18.162], [-6.258, -2.564, 17.985], [-0.513, -6.72, 18.053], [-5.299, -5.335, 18.07], [-1.884, -2.446, 20.139], [-6.766, -1.006, 20.139], [-0.907, -5.326, 20.139], [-5.79, -3.886, 20.139], [0.07, -8.206, 20.139], [-4.813, -6.766, 20.139], [-4.325, -1.726, 20.139], [-0.419, -0.286, 20.139], [-3.348, -4.606, 20.139], [0.558, -3.166, 20.139], [-2.372, -7.486, 20.139], [1.535, -6.046, 20.139], [-3.837, -3.166, 22.194], [0.07, -1.726, 22.194], [-2.86, -6.046, 22.194], [1.046, -4.606, 22.194], [-4.813, -0.286, 22.194], [2.023, -7.486, 22.194], [-2.372, -1.006, 22.194], [-4.325, -8.206, 22.194], [-1.395, -3.886, 22.194], [-6.278, -2.446, 22.194], [-0.419, -6.766, 22.194], [-5.302, -5.326, 22.194]]}, "structure_relaxed_by_DFT": {"cell_angstrom": [[-8.789, 0.0, 0.0], [2.93, -8.64, 0.0], [0.0, 0.0, 27.694]], "elements": ["Ta", "Ta", "Ta", "Ta", "Ta", "Ta", "Ta", "Ta", "Ta", "N", "N", "N", "N", "N", "N", "N", "N", "N", "Ta", "Ta", "Ta", "Ta", "Ta", "Ta", "Ta", "Ta", "Ta", "N", "N", "N", "N", "N", "N", "N", "N", "N", "Ta", "Ta", "Ta", "Ta", "Ta", "Ta", "Ta", "Ta", "Ta", "N", "N", "N", "N", "N", "N", "N", "N", "N", "Ta", "Ta", "Ta", "Ta", "Ta", "Ta", "Ta", "Ta", "Ta", "N", "N", "N", "N", "N", "N", "N", "N", "N", "Zn", "Zn", "Zn", "Zn", "Zn", "Zn", "Cu", "Cu", "Cu", "Cu", "Cu", "Cu", "Zn", "Zn", "Zn", "Zn", "Zn", "Zn", "Cu", "Cu", "Cu", "Cu", "Cu", "Cu", "Zn", "Zn", "Zn", "Zn", "Zn", "Zn", "Cu", "Cu", "Cu", "Cu", "Cu", "Cu", "Zn", "Zn", "Zn", "Zn", "Zn", "Zn", "Cu", "Cu", "Cu", "Cu", "Cu", "Cu"], "positions_angstrom": [[-1.488, -7.217, 5.958], [-4.418, -7.217, 5.958], [1.441, -7.217, 5.958], [-1.488, -4.337, 5.958], [-4.418, -4.337, 5.958], [1.441, -4.337, 5.958], [-1.488, -1.457, 5.958], [-4.418, -1.457, 5.958], [-7.348, -1.457, 5.958], [-0.025, -5.778, 5.5], [-2.955, -5.778, 5.5], [-5.885, -5.778, 5.5], [-0.025, -2.898, 5.5], [-2.955, -2.898, 5.5], [-5.885, -2.898, 5.5], [-0.025, -0.018, 5.5], [-2.955, -0.018, 5.5], [-5.885, -0.018, 5.5], [0.0, -5.761, 8.303], [-2.93, -5.761, 8.303], [-5.859, -5.761, 8.303], [0.0, -2.881, 8.303], [-2.93, -2.881, 8.303], [-5.859, -2.881, 8.303], [0.0, -0.001, 8.303], [-2.93, -0.001, 8.303], [-5.859, -0.001, 8.303], [-1.465, -4.32, 9.175], [-4.395, -4.32, 9.175], [1.465, -4.32, 9.175], [-1.465, -1.44, 9.175], [-4.395, -1.44, 9.175], [-7.324, -1.44, 9.175], [1.465, -7.2, 9.175], [-1.465, -7.2, 9.175], [-4.395, -7.2, 9.175], [-1.462, -5.762, 10.854], [-4.39, -5.762, 10.851], [1.468, -5.761, 10.851], [-1.458, -2.883, 10.861], [-4.388, -2.882, 10.852], [-7.324, -2.88, 10.857], [-1.462, -0.003, 10.862], [-4.391, -0.002, 10.856], [-7.326, -0.001, 10.857], [0.009, -4.319, 11.712], [-2.918, -4.326, 11.702], [-5.853, -4.318, 11.695], [0.0, -1.44, 11.723], [-2.92, -1.446, 11.708], [-5.858, -1.439, 11.692], [-5.862, -7.201, 11.703], [0.002, -7.205, 11.708], [-2.929, -7.203, 11.7], [0.013, -5.771, 13.398], [-2.922, -5.771, 13.408], [-5.855, -5.757, 13.391], [0.014, -2.883, 13.436], [-2.928, -2.894, 13.415], [-5.842, -2.87, 13.386], [-0.002, -0.001, 13.432], [-2.934, -0.011, 13.417], [-5.854, -0.0, 13.4], [-1.425, -4.374, 14.093], [-4.367, -4.332, 14.061], [1.515, -4.286, 14.105], [-1.471, -1.465, 14.13], [-4.395, -1.459, 14.052], [-7.305, -1.416, 14.089], [1.448, -7.171, 14.079], [-1.488, -7.231, 14.095], [-4.42, -7.185, 14.065], [-2.013, -2.344, 16.125], [-6.926, -1.017, 16.086], [-1.168, -5.044, 16.072], [-6.324, -4.198, 16.009], [-0.065, -8.413, 16.413], [-4.802, -6.867, 16.049], [-4.512, -1.807, 16.005], [-0.528, -0.313, 16.368], [-3.804, -4.397, 15.993], [0.337, -3.042, 16.425], [-2.233, -7.404, 16.025], [1.386, -6.522, 15.971], [-3.878, -3.13, 18.09], [0.145, -1.644, 18.262], [-2.963, -5.945, 17.954], [0.968, -4.747, 18.061], [-4.918, -0.333, 18.06], [1.909, -7.416, 18.178], [-2.307, -1.073, 18.225], [-4.38, -8.134, 18.073], [-1.419, -3.809, 18.141], [-6.311, -2.589, 17.932], [-0.598, -6.68, 18.018], [-5.354, -5.311, 18.002], [-1.904, -2.427, 20.074], [-6.787, -0.987, 20.074], [-0.928, -5.307, 20.074], [-5.811, -3.867, 20.074], [0.049, -8.187, 20.074], [-4.834, -6.747, 20.074], [-4.346, -1.707, 20.074], [-0.44, -0.267, 20.074], [-3.369, -4.587, 20.074], [0.537, -3.147, 20.074], [-2.393, -7.467, 20.074], [1.514, -6.027, 20.074], [-3.858, -3.147, 22.128], [0.049, -1.707, 22.128], [-2.881, -6.027, 22.128], [1.026, -4.587, 22.128], [-4.834, -0.267, 22.128], [2.002, -7.467, 22.128], [-2.393, -0.987, 22.129], [-4.346, -8.187, 22.129], [-1.416, -3.867, 22.129], [-6.299, -2.427, 22.129], [-0.44, -6.747, 22.129], [-5.322, -5.307, 22.129]]}, "run_times": ["search of a film's placings with PET-MAD (120 atoms): 64 s on 16 vCPUs (AMD EPYC).", "r²SCAN+rVV10 relaxation of a slab, 5 runs (48 to 120 atoms): 38 to 255 s each on 16 vCPUs (AMD EPYC)."]}